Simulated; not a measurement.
{"formula": "BiZrCl2", "space_group": "P-1", "property": "band gap", "method": {"name": "HSE06, without phonons or spin–orbit coupling, but for the values that name the coupling", "program": "dft", "known_error": "In our tests on 27 semiconductors to which it gave under 1 eV, HSE06 missed the measured gap by 0.2 eV on average."}, "notes": ["HSE06's band edges were sought on its k-mesh, at points where the ground state's bands lie at or near their edges, and where its own levels pointed to a narrower gap. So a place that symmetry doesn't fix is usually taken from those bands, and is only rough.", "The change that spin–orbit coupling makes to the gap is from HSE06 made self-consistent with it.", "Coordinates of k are in the reciprocal axes of the conventional cell."], "caution": "The crystal's structure or ground state is in some doubt; see the notes after the results.", "values": {"band_gap_eV": 0.78, "gap_type": "indirect", "valence_top_at": "near k = (0.15, 0.51, −0.03)", "conduction_bottom_at": "zone-boundary point k = (0.5, 0, 0)", "least_direct_gap_eV": 0.87, "least_direct_gap_at": "near k = (0.17, 0.56, 0.02)", "band_gap_with_spin_orbit_eV": 0.83, "least_direct_gap_with_spin_orbit_eV": 0.89}, "structure": {"cell": {"a": 3.309, "b": 7.742, "c": 8.814, "alpha": 76.7, "beta": 80.26, "gamma": 79.24}, "sites": [["Bi", "2i", 0.0859, 0.1011, 0.121], ["Zr", "2i", 0.259, 0.2388, 0.743], ["Cl", "2i", 0.1392, 0.7574, 0.4842], ["Cl", "2i", 0.3673, 0.5332, 0.1921]], "relaxed_in": "r²SCAN+rVV10", "starting_structure": "a calculated one from the Alexandria database"}, "ground_state": {"method": "r²SCAN+rVV10", "program": "dft", "energy_above_hull_meV_per_atom": 56, "band_gap_eV": 0.45, "band_gap_with_spin_orbit_eV": 0.49, "magnetic_order": "none"}, "notes_on_the_results": {"notes": ["The coupling changes the ground state's gap by at most a third, and on average narrows its direct gaps by under a third of the least one, so the bands are taken not to be inverted by it.", "The remaining notes are on the crystal's structure and ground state.", "Started from a learned potential's guess instead, DFT relaxes the crystal into another form, with space group P-1 and 25.81 Å³ per atom, which is 13 meV per atom lower, and which the energy above the hull doesn't count."]}, "run_times": {"this_property": ["HSE06 single point with band energies, 3 runs (8 atoms): from 13 s (81 k-points, bands at 13 k-points) to 24 s (48 k-points, bands at 10 k-points) on 16 vCPUs, summing to 50 s.", "HSE06+SOC single point with band energies (8 atoms, 48 k-points, bands at 3 k-points): 3.1 min on 16 vCPUs (Intel Xeon).", "Together these used 63 vCPU-minutes."]}}